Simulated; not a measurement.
{"formula": "SrS", "space_group": "Fm-3m", "property": "the band gap in LAK, TASK, mTASK or HLE17, semilocal stand-ins for a hybrid", "method": {"name": "a meta-GGA made for gaps, starting from the crystal as relaxed in r²SCAN+rVV10", "program": "VASP 6.6.1", "settings": {"functional": "HLE17"}, "run_in": "HLE17", "in_general": "Each meta-GGA is self-consistent on the ground state's structure and magnetic order, without spin–orbit coupling. In our tests against measured gaps, mean errors for s–p semiconductors and wide-gap insulators were: TASK +0.1 and −0.5 eV, mTASK +0.4 and +0.5, LAK −0.2 and −2.4, HLE17 −0.3 and −1.7, and r²SCAN −0.6 and −2.5. All were low for oxides with empty d shells, and TASK averaged −0.7 in oxides and fluorides. VASP gives the levels, and our own scripts find the band edges. Any check in GPAW calls Libxc through a wrapper of our own for LAK and HLE17, and makes some of its PAW files afresh.", "caveats": ["HLE17's authors scaled its exchange and correlation empirically, partly to match semiconductors' measured band gaps, and this crystal may have been among those used."]}, "values": {"band_gap_in_HLE17_in_eV": 3.48, "excess_of_the_least_direct_gap_over_the_band_gap_in_HLE17_in_eV": 0.44}, "structure": {"cell": {"a": 6.017}, "sites": [["Sr", "4a", 0, 0, 0], ["S", "4b", 0.5, 0.5, 0.5]], "relaxed_in": "r²SCAN+rVV10", "starting_structure": "a measured one from the Crystallography Open Database"}, "notes_on_the_results": {"notes": ["Band gap in HLE17, by VASP, on the structure that r²SCAN+rVV10 gave: 3.48 eV, indirect, from Γ to X. The least direct gap is 3.91 eV, at X.", "Band gap in r²SCAN+rVV10 itself, by our DFT code in the ground state: 2.85 eV, indirect, from Γ to X."]}, "run_times": {"this_calculation": ["VASP, HLE17 ground state and band-edge search (2 atoms, 6×6×6 k-mesh): 27 s on 16 vCPUs (AMD EPYC)."]}}